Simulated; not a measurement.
{"formula": "LiLaNpO5", "space_group": "C2/c", "property": "relaxed structure and formation energy", "method": {"name": "r²SCAN+U (U = 1 eV on Np)", "program": "dft", "known_error": "On 18 oxides and halides of Np and Pu in our tests, each left out of the fit of its elements' energies, it missed measured formation enthalpies by 0.04 eV per atom on average, but, partly against estimated enthalpies, it put some halides 0.05 to 0.27 too low."}, "notes": ["A learned potential took the relaxation's first steps, and DFT finished it. No distortion of lower symmetry was looked for, except any that an order of spins or orbitals brings, so the crystal may be unstable against one.", "The values with spin–orbit coupling rest on a further run, with no atom moved and the spins started along c. All the others leave it out.", "The hull is built from a list of measured and predicted phases of these elements, in the same method. Most of those were relaxed by a learned potential and then loosely by DFT, which in a few left the potential's cell as it was.", "The energies of the metals with a U, and of O₂, F₂ and Cl₂, each have a shift that is fitted to measured formation enthalpies.", "A label such as O1 counts that element's sites, in the structure's order.", "The formation energy is relative to bcc Li, double hcp La, Np's fitted energy and O₂'s fitted energy.", "Our list of phases has no other structure of this formula, so none was compared.", "The moments on neptunium are the spins alone, without the orbital moment, which opposes the spin and is usually as large or larger. The real moments on neptunium, and their order, may be quite different, or they may vanish.", "Neptunium has no stable isotope, so this crystal is radioactive.", "The formation energy isn't corrected for spin–orbit coupling.", "In our tests on NpO₂ and PuO₂, the gap in r²SCAN+U was 0.9 to 1.4 eV too narrow (against the measured gaps in McCleskey et al., J. Appl. Phys. 113, 013515, 2013).", "With spin–orbit coupling a gap in r²SCAN+U is usually too narrow, so it needn't be nearer the real one than the gap without.", "r²SCAN+U can choose the wrong magnetic order, or give one to a crystal that really has none."], "caution": "Some of these results are doubtful; see the notes after them.", "values": {"formation_energy_eV_per_atom": -3.135, "energy_above_hull_meV_per_atom": 42, "band_gap_eV": 2.51, "gap_is_direct": true, "least_direct_gap_eV": 2.51, "density_g_per_cm3": 6.53, "volume_Å3_per_atom": 14.72, "magnetic_order": "antiferromagnetic", "kind_of_order_is_decided_in_this_method": true, "net_moment_μB_per_formula_unit": 0.0, "band_gap_with_spin_orbit_eV": 2.12, "dimensions_of_bonding": 3, "is_polar": false, "nearest_neighbours_Å": {"Li–O": 1.97, "Np–O": 1.98, "La–O": 2.35}, "neighbours": {"Li": "4 O at 1.97 Å [LiO₄ tetrahedron, angles 92 to 118°]", "La": "7 O (5 at 2.35 to 2.50 and 2 at 2.82 Å)", "Np": "6 O (2 at 1.98, 2 at 2.06 and 2 at 2.13 Å) [NpO₆ octahedron, angles 82 to 98°]", "O1": "2 Np at 2.13 Å (136° apart) and 1 La at 2.35 Å", "O2": "1 Li at 1.97 Å, 1 Np at 1.98 Å and 1 La at 2.47 Å", "O3": "1 Li at 1.97 Å, 1 Np at 2.06 Å and 2 La at 2.50 and 2.82 Å"}, "shortest_distances_of_other_pairs_Å": {"Li–La": 3.38, "La–Np": 3.56, "Li–Np": 3.57, "Np–Np": 3.95}, "lowest_mixture_of_other_formulas": [{"formula": "La2NpO6", "space_group": "Cc", "share_of_atoms": 0.562, "formation_energy_eV_per_atom": -3.526, "structure_is_by_analogy": true}, {"formula": "Li2NpO4", "space_group": "Pnma", "share_of_atoms": 0.438, "formation_energy_eV_per_atom": -2.728, "structure_is_by_analogy": true}], "energy_above_that_mixture_meV_per_atom": 42}, "structure": {"cell": {"a": 6.884, "b": 9.516, "c": 8.05, "beta": 116.66}, "sites": [["Li", "4e", 0, 0.0629, 0.25], ["La", "4e", 0, 0.4182, 0.25], ["Np", "4c", 0.25, 0.25, 0], ["O", "4e", 0, 0.6657, 0.25], ["O", "8f", 0.0298, 0.2063, 0.0866], ["O", "8f", 0.2425, 0.4496, 0.0962]], "relaxed_in": "r²SCAN+U (U = 1 eV on Np)", "before_relaxation": {"source": "a calculated one from the Alexandria database", "space_group": "C2/c", "cell": {"a": 7.08, "b": 9.547, "c": 7.996, "beta": 115.81}, "sites": [["Li", "4e", 0, 0.0618, 0.25], ["La", "4e", 0, 0.4239, 0.25], ["Np", "4c", 0.25, 0.25, 0], ["O", "4e", 0, 0.6719, 0.25], ["O", "8f", 0.0421, 0.2097, 0.0967], ["O", "8f", 0.2385, 0.4538, 0.0886]]}}, "notes_on_the_results": {"notes": ["Through its 4 O, Li shares an edge with 1 La, and corners with 4 La and 4 Np. Through its 7 O, La shares edges with 1 Li, 2 La and 4 Np, and corners with 4 Li. Through its 6 O, Np shares edges with 4 La, and corners with 4 Li and 2 Np (Np–O–Np 136°).", "Occupations of the f shells' natural orbitals, out of 1 for each spin, with U = 1 eV on Np: Np, majority 0.99, 0.45, 0.38, 0.27, 0.15, 0.14, 0.10 and minority 0.35, 0.28, 0.20, 0.14, 0.13, 0.09, 0.00. These 5f orbitals are found without spin–orbit coupling, which would mix them, so the real states are combinations of them.", "The electrons with a U may settle in several states, and this is the lowest that a search found in this cell.", "The band gap is direct, at the zone-boundary point k = (0, 1, 0). The conduction bands are as low at the zone-boundary point k = (0.5, 0.5, −0.5), to within 0.01 eV. Here k is in the reciprocal axes of the conventional cell."]}, "run_times": {"relaxation_and_ground_state": ["The learned potential PET-OMat, first guess at the structure, which DFT may not use (16 atoms): 7 s on 4 vCPUs (AMD EPYC).", "r²SCAN+U single point, 8 runs (16 atoms): from 20 s (45 k-points, light settings) to 88 s (45 k-points, spin-polarised) on 4 vCPUs (Intel Xeon), summing to 6.1 min.", "r²SCAN+U single point, 10 runs (spin-polarised): from 18 s (32 atoms, 24 k-points, light settings) to 64 s (16 atoms, 180 k-points) on 16 vCPUs, summing to 5.7 min.", "r²SCAN+U search for the lowest filling of the orbitals, 2 runs (16 atoms, 12 k-points, spin-polarised, light settings): 27 to 29 s each on 4 vCPUs (Intel Xeon).", "r²SCAN+U relaxation (16 atoms, 45 k-points, spin-polarised, 14 steps): 3.2 min on 16 vCPUs (Intel Xeon).", "r²SCAN+U single point with band energies, 4 runs (16 atoms, spin-polarised): from 21 s (30 k-points, bands at 16 k-points) to 2.4 min (180 k-points, bands at 188 k-points) on 16 vCPUs (Intel Xeon), summing to 4.7 min.", "r²SCAN+U+SOC single point with band energies, 2 runs (16 atoms, 30 k-points): 1.7 min (bands at 16 k-points) and 7.0 min (with a search for the band edges over many further k-points) on 16 vCPUs (Intel Xeon).", "Together these used 6.4 vCPU-hours."]}}